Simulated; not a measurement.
{"formula": "RhZn2", "space_group": "I4_1/amd", "property": "Bader charges", "method": {"name": "r²SCAN, with Bader's analysis of the density", "program": "our DFT code", "known_error": "In our tests on over 100 crystals, our DFT code's and VASP's mean charges of an element differed by 0.01 e in the median, and by about 0.3 e at most, in perchlorates, where our DFT code's match a calculation with all the electrons."}, "notes": ["A Bader charge is not an oxidation state: in a salt it's usually smaller, and in an alloy it also counts how the atoms share the space.", "Our own script averages the atoms' charges, and gives any maximum of the density on a bond between two like atoms of a non-metal or metalloid to those atoms.", "Electrons between the atoms, as in an electride, count as an atom's unless the density has a maximum there."], "caution": "The crystal's structure or ground state is in some doubt; see the notes after the results.", "values": {"mean_charges_e": {"Rh": -0.59, "Zn": 0.29}, "mean_basin_volumes_Å3": {"Rh": 17.0, "Zn": 11.8}}, "structure": {"origin_choice": 2, "cell": {"a": 3.728, "c": 23.409}, "sites": [["Rh", "8e", 0, 0.25, 0.2994], ["Zn", "8e", 0, 0.25, 0.1259], ["Zn", "8e", 0, 0.25, 0.7866]], "relaxed_in": "r²SCAN", "starting_structure": "a calculated one from the Alexandria database"}, "ground_state": {"method": "r²SCAN", "program": "our DFT code", "energy_above_hull_meV_per_atom": 27, "magnetic_order": "none"}, "notes_on_the_results": {"notes": ["The remaining notes are on the crystal's structure and ground state.", "The crystal lies 27 meV per atom above another structure of this formula, one from Alexandria in space group Cmcm."]}, "run_times": {"this_property": ["Our DFT code, r²SCAN single point with Bader charges (12 atoms, 675 k-points): 57 s on 4 vCPUs (Intel Xeon)."]}}